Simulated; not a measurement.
{"formula": "La3Cu3Sb4", "space_group": "I-43d", "property": "point defect", "of": {"defect": "Cr on Cu's site"}, "method": {"name": "DD-RSH-CAM supercell at one k-point, with the atoms held where r²SCAN left them after a search in PBEsol, and corrected for its size", "program": "VASP 6.6.1, with our DFT code for the band gap and the permittivities, and pydefect 0.10.1 for the correction", "known_error": "Only four levels of V to Ni in semiconductors were checked, which were 0.5 eV from measured ones on average and up to 1.2."}, "notes": ["Those differ slightly, which adds to the error of any difference between the runs, and can by itself fail a check.", "Charges from +3 to −1 were calculated, in a supercell of 60 atoms whose images lie 9.9 Å apart. There, at one mean-value k-point, away from Γ, VASP relaxed 27 defect structures with PBEsol, and then, with r²SCAN, the best at each charge that the defect held. A relaxation stops, often at its first step in the second functional, once it is predicted to gain under 4 meV more in the first or 8 meV in the second, and that gain is counted. One that runs out of steps may have up to 50 meV left. The size correction (after Kumagai and Oba) uses a static permittivity of 25, from our DFT code's perturbation theory with r²SCAN. That functional gives this crystal a direct gap of only 0.43 eV, so the permittivity is a rough one, from a coarse k-mesh that avoids the points of high symmetry.", "Where Cr has a partly filled d or f shell, its levels are less sure, since its structures and spins come from semilocal functionals, and a hybrid too can misplace such a shell. Much of the conduction-band bottom lies on La, whose 4f levels r²SCAN misplaces, so the defect's levels are less sure than usual.", "Only the nearest neighbours are listed, so longer bonds may be left out."], "caution": "Some of these results are doubtful; see the notes after them.", "values": {"host_band_gap_eV": 0.32, "stable_charges": [0], "transition_levels": []}, "structure": {"cell": {"a": 9.888}, "sites": [["La", "12a", 0.375, 0, 0.25], ["Cu", "12b", 0.875, 0, 0.25], ["Sb", "16c", 0.0779, 0.0779, 0.0779]], "relaxed_in": "r²SCAN", "starting_structure": "a calculated one from the Materials Project"}, "ground_state": {"method": "r²SCAN", "program": "our DFT code", "energy_above_hull_meV_per_atom": 0, "magnetic_order": "none"}, "notes_on_the_results": {"notes": ["VASP then ran DD-RSH-CAM on three of the defect's structures and on the perfect cell, with the atoms held. Those are the states that were stable in r²SCAN or might become so, with any other spin that lay lowest in PBEsol but that neither of the two could hold, and the hybrid hasn't tested any other charge. The valence-band top is the perfect cell's highest level, moved by r²SCAN's step from its k-point to the true top, and the gap of 0.3 eV is DD-RSH-CAM's by our DFT code. These values leave out spin–orbit coupling, which narrows the ground state's gap by 0.10 eV. DD-RSH-CAM's share of exact exchange falls from 100% at short range to 5% at long range, which is the inverse of the crystal's electronic permittivity, and is half way between at 0.4 Å. In our tests DD-RSH-CAM gives Cu₂O its measured gap, but makes those of CuCl, CuBr and CuI 0.5 to 0.8 eV too wide.", "The defect is neutral at every Fermi level, with no level found in the gap. No positive state was found to be stable in the gap. No negative state was found to be stable in the gap.", "Counting from the valence-band top, the study from r²SCAN's energies, in HSE06's gap of 0.5 eV, has no level in the gap.", "At a charge of 0, with five unpaired electrons and 89% of the atoms' spin on one Cr, it has 4 Sb at 2.80 Å and 4 La at 3.09 Å, where Cu had 4 Sb at 2.74 Å and 4 La at 3.03 Å.", "In DD-RSH-CAM some of the charge is in a band at a charge of +3 and −1, so those are left out.", "At a charge of 0, DD-RSH-CAM leaves a force of 0.8 eV/Å, net of any in the perfect cell, on an atom, so that state might gain up to some tenths of an eV by relaxing.", "The remaining notes are on the crystal's structure and ground state.", "The ground state's band edges weren't searched for again with spin–orbit coupling, so its gap with that may be too wide.", "In r²SCAN, a gap as narrow as this crystal's is often half the real one, or less."]}, "run_times": {"this_property": ["Our DFT code, r²SCAN DFPT permittivity and Born charges with their ground state (20 atoms, 5×5×5 k-mesh, further k-points of its own for the field's response): 5.9 min on 4 vCPUs (Intel Xeon 6975P-C).", "Our DFT code, RPA@r²SCAN dielectric matrix at one q-point with its ground state (20 atoms, 1 k-point, 2,017 empty bands, 150 eV screening cutoff): 98 s on 16 vCPUs (Intel Xeon).", "Our DFT code, DD-RSH-CAM single point (20 atoms, 32 k-points): 2.9 min on 16 vCPUs (Intel Xeon).", "Our DFT code, DD-RSH-CAM's screened stand-in single point with band energies (20 atoms, 32 k-points, bands at 1 k-point): 4.1 min on 16 vCPUs (AMD EPYC).", "Our DFT code, r²SCAN single point (20 atoms, 3×3×3 k-mesh): 12 s on 4 vCPUs (Intel Xeon 6975P-C).", "Our DFT code, HSE06 single point with band energies (20 atoms, 32 k-points, bands at 1 k-point): 5.2 min on 16 vCPUs (Intel Xeon).", "Our DFT code, r²SCAN single point with band energies (20 atoms, 4×4×4 k-mesh, bands at 4 k-points): 39 s on 4 vCPUs (Intel Xeon).", "Our DFT code, r²SCAN DFPT permittivity and Born charges with their ground state (20 atoms, 3×3×3 k-mesh): 15 min on 16 vCPUs (Intel Xeon).", "Our DFT code, r²SCAN DFPT Γ-point phonons with their ground state (20 atoms, 3×3×3 k-mesh): 24 min on 16 vCPUs (AMD EPYC).", "pydefect, finite-size charge corrections, 30 runs: 2 to 3 s each on 4 vCPUs, summing to 72 s.", "Its runs, timed or not, include those on the perfect crystal, and the semilocal search for the defect's structures."]}}